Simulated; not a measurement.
{"formula": "Ni14RhGe", "space_group": "Amm2", "property": "plasma frequency and Fermi velocity", "method": {"name": "r²SCAN", "program": "The DFT code and BoltzTraP2 26.3.1", "known_error": "In our tests on 28 metals, its plasma frequencies missed the measured ones by 13% in the median and were mostly too high, most of all in the magnets Fe and FeSn, at 1.7 and 2.6 times the measured."}, "notes": ["BoltzTraP2 interpolated the bands from 1379 irreducible k-points. The sums over the Fermi surface are at 300 K, without spin–orbit coupling. The plasma frequency is Drude's, unscreened. All electrons are taken to have one mean free path λ, which isn't calculated. Correlations that make electrons heavier are left out.", "These are the figures of the magnetic order that is given, and can change much with that order.", "The remaining notes are on the crystal's structure and ground state.", "r²SCAN can give a metal moments that are too large, or that the real one lacks, and can choose the wrong order."], "values": {"plasma_frequency_eV": 3.97, "rms_fermi_velocity_1e5_m_per_s": 2.48, "resistivity_times_mean_free_path_1e-16_ohm_m2": 10.1, "lowest_plasma_frequency_eV": 3.76, "highest_plasma_frequency_eV": 4.27, "resistivity_times_mean_free_path_along_best_axis_1e-16_ohm_m2": 9.09, "resistivity_times_mean_free_path_along_worst_axis_1e-16_ohm_m2": 12.3, "spin_polarisation_of_current_percent": 42}, "structure": {"cell": {"a": 8.157, "b": 4.959, "c": 8.673}, "sites": [["Ni", "2a", 0, 0, 0], ["Ni", "2a", 0, 0, 0.4996], ["Ni", "4c", 0.2438, 0, 0.664], ["Ni", "4c", 0.2482, 0, 0.1655], ["Ni", "4d", 0, 0.2495, 0.2491], ["Ni", "4e", 0.5, 0.2486, 0.5792], ["Ni", "8f", 0.244, 0.2487, 0.4165], ["Rh", "2b", 0.5, 0, 0.828], ["Ge", "2b", 0.5, 0, 0.3296]], "relaxed_in": "r²SCAN", "starting_structure": "a calculated one from the Alexandria database"}, "ground_state": {"method": "r²SCAN", "program": "dft", "energy_above_hull_meV_per_atom": 52, "magnetic_order": "ferromagnetic"}, "notes_on_the_results": {"notes": ["The plasma frequency is 4.27 eV along b, 3.87 along c and 3.76 along a, with a root mean square of 3.97.", "The resistivity times λ is 9.09 × 10⁻¹⁶ Ω m² along b, 9.55 along c and 12.3 along a, with a harmonic mean of 10.1.", "The mean plasma frequency is 3.35 eV for the majority spin and 2.13 eV for the minority spin, which add in squares. In these sums the two spins have 0.17 and 0.90 states per eV and atom, with root-mean-square velocities of 5.22 and 1.46 × 10⁵ m/s. With one relaxation time, the current's spin polarisation is 42%, in favour of the majority spin."]}, "run_times": {"this_property": ["r²SCAN single point with band energies, 16 runs (16 atoms, 1,296 k-points, spin-polarised): from 72 s (bands at 90 k-points) to 5.8 min (bands at 230 k-points) on 16 vCPUs, summing to 52 min.", "BoltzTraP2, band interpolation and Boltzmann transport, 4 runs (16 atoms, 28 bands): from 13 s (90 irreducible k-points) to 23 s (1,379 irreducible k-points) on 4 vCPUs (AMD EPYC), summing to 68 s.", "Together these used 14 vCPU-hours."]}}